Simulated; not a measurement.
{"step": "SiHCl3* → SiHCl2* + Cl*", "covered_by": "iPr-dad*, 1 in the cell, or 0.7 a nm²", "abbreviations": {"iPr-dad": "1,4-diisopropyl-1,4-diazabutadiene, C8H16N2"}, "face": "CoSi₂(111)", "about": "Part of a network of reactions for the thermal atomic layer deposition of CoSi2 on itself. The slab was cut from the crystal at rev-vdW-DF2's lattice (a = 5.349 Å), and is 10.7 Å thick, with its lowest 50% of atoms held and Si outermost. In rev-vdW-DF2 it had the lowest surface energy of 18 endings of 9 low-index faces that aren't polar, each in its smallest cell, at chemical potentials midway between those of the film's equilibria with its two neighbouring solids. In rev-vdW-DF2's tests of this slab with Cl, CO and an adatom, a finer k-mesh than the energies' moved an energy of adsorption by up to 0.02 eV (1.6%), a wider cell (where the site was the same) by 0.01 eV (1.2%), and more held layers by 0.09 eV (7.5%), where the percentages are of those energies' mean size.", "method": "Plane-wave PAW DFT in our DFT code. rev-vdW-DF2 made the structures and vibrations, from starts that learned potentials proposed, and r²SCAN+rVV10, optB88-vdW and RPBE are single points on those structures. optB88-vdW is close kin to rev-vdW-DF2, so their agreement shows little. RPBE has no dispersion, so it binds large fragments too weakly, to the slab and to each other. A star marks what is adsorbed. Energies are electronic, with no zero-point energy unless they say so. PET-MAD ran with D3 dispersion. The slab is Co48Si96, with its lowest 72 atoms held, in a cell of 1.49 nm² by 30 Å, with a dipole correction. Its k-mesh is 2×2 shifted for structures and 3×3 shifted for energies, which are extrapolated from a Gaussian smearing of 0.2 eV. Each energy had a search for lower electronic states. rev-vdW-DF2's also tested for a magnet, and the other methods have spin only where it found one. In a bond or a structure the slab's atoms are marked (s) and the layer's (l), and z is from the slab's highest atom under the layer alone. Atoms count as bonded within 1.22 times the sum of their covalent radii plus 0.1 Å, and hollows of different stacking aren't told apart. Wavenumbers are with the slab held still, so by the reduced mass the stretch of a bond to one of its atoms is too low, by up to about half where that atom is much the lighter. The layer is held still too, so the stretch of a heavy atom's bond to one of its light atoms can be several times too low. The layer's copies are spectators, and whatever the equation names is added to them. Every structure has that same count, which stay whole on the slab but are arranged anew, and its energy is taken against the layer alone, as its own search arranged it, which needn't be the lowest way. What is added can squeeze the spectators into the rest of a small cell, which can cost more than on a wide face at this coverage. Only a metal atom that is added, bare or in a complex, may bond to spectators, and not if one of its ligands is their like. Any other bond to one counts as another species, and so as another step. Whether such a layer would form, or last at a process's temperature, isn't tested here. Each reactant and product is at its lowest found, in a cell of its own with the whole layer. But SiHCl3* was sought by landing the free molecule, so a lower form may lie behind a barrier. A path may pass through such a form, and the values still count from the given one.", "the_layer_alone_in_rev-vdW-DF2": {"copies_by_their_bonds": {"N to 1 Co and 1 Si (×2)": 1}}, "search": "The learned potential PET-MAD began 18 scans and 40 guesses with the bonds half made, tried tops in 96 further arrangements of the spectators, and refined the lowest. DFT tried 3 of its lowest paths, and a lower one may exist. Moves between sites, of the spectators too, are taken to be faster than the step.", "known_errors": ["Against 15 barriers of small molecules on Ru, Rh, Ir and NiAl, derived from measurements (three are those of functionals that match molecular beams, one of them RPBE), the mean absolute error was 0.41 eV (46% of the mean size) in rev-vdW-DF2, 0.50 (55%) in r²SCAN+rVV10, 0.35 (39%) in optB88-vdW and 0.16 (18%) in RPBE. On average rev-vdW-DF2 put the 7 from the gas 0.56 eV (77%) too low, the 5 splittings on the surface 0.29 eV (31%) too low and the 3 recombinations 0.28 eV (22%) too high. In rev-vdW-DF2, 29 differences between them of over 0.2 eV (0.87 on average) were 58% off, and 86% had the right sign. So rev-vdW-DF2 missed our pass mark (0.2 eV and 25%, with differences under 50% off and 85% right in sign). RPBE met it. Trends between faces are barely tested. No measured case had a halogen, a precursor or a large ligand, or was on Mo or a silicide.", "That check is of clean faces. Among spectators only two values were checked, water's binding among O on Ru and CO's barrier to burning among O on Rh (with 0.44 of a layer, against the measured 0.5), and the mean absolute error was 0.18 eV (20% of the mean size) in rev-vdW-DF2, 0.33 (37%) in r²SCAN+rVV10, 0.18 (21%) in optB88-vdW and 0.27 (30%) in RPBE. These are too few for a pass.", "A lower arrangement may exist. A fragment that is no step's reactant has seldom had such a start.", "Of 161 random states and tops on covered faces, a search twice as long from another seed found one lower by over 0.1 eV for 29 (18%), by 1.12 eV at most, and only a higher one for 25. It found one for 1 of the 2 that had none.", "In 14 random cases with no spin in the narrower cells, VASP's r²SCAN+rVV10 gave the saddles' heights over their two ends within 0.008 eV of this program's on average (1.0% of their mean size), and 0.04 eV at worst."], "outcome": "The top is a saddle that was converged on DFT's forces, with a negative curvature along its mode. DFT relaxations from its two sides gave the structures before and after it. Those could stop at 0.05 eV/Å, so either may be a shelf and no true minimum.", "top_above_the_reactants_eV": {"covered": {"rev-vdW-DF2": 0.67, "r²SCAN+rVV10": 0.79, "optB88-vdW": 0.76, "RPBE": 1.13, "range": "0.46 eV, 55% of their mean size (0.12 eV without RPBE)"}, "clean": {"rev-vdW-DF2": 1.02, "r²SCAN+rVV10": 1.0, "optB88-vdW": 1.11, "RPBE": 1.32}}, "top_above_the_free_molecule_eV": {"covered": {"rev-vdW-DF2": 0.16, "r²SCAN+rVV10": 0.29, "optB88-vdW": 0.12, "RPBE": 1.29, "range": "1.17 eV, 252% of their mean size (0.17 eV without RPBE)", "signs": "agree"}, "clean": {"rev-vdW-DF2": 0.63, "r²SCAN+rVV10": 0.59, "optB88-vdW": 0.61, "RPBE": 1.54}}, "top_above_the_products_eV": {"covered": {"rev-vdW-DF2": 1.62, "r²SCAN+rVV10": 1.89, "optB88-vdW": 1.62, "RPBE": 1.68, "range": "0.27 eV, 16% of their mean size (0.27 eV without RPBE)"}, "clean": {"rev-vdW-DF2": 1.79, "r²SCAN+rVV10": 1.96, "optB88-vdW": 1.72, "RPBE": 1.68}}, "reaction_energy_eV": {"covered": {"rev-vdW-DF2": -0.95, "r²SCAN+rVV10": -1.1, "optB88-vdW": -0.86, "RPBE": -0.55, "range": "0.55 eV, 64% of their mean size (0.24 eV without RPBE)", "signs": "agree"}, "clean": {"rev-vdW-DF2": -0.77, "r²SCAN+rVV10": -0.96, "optB88-vdW": -0.62, "RPBE": -0.36}}, "rise_of_the_top_from_the_clean_face_eV": {"rev-vdW-DF2": -0.47, "r²SCAN+rVV10": -0.3, "optB88-vdW": -0.49, "RPBE": -0.26, "range": "0.23 eV, 61% of their mean size (0.19 eV without RPBE)", "signs": "agree"}, "rates": {"about": "By transition-state theory, at kT/h over the highest in free energy of the top and the two sides, with no tunnelling, diffusion or count of equivalent paths. Where two fragments meet, a constant is per site, and is to be multiplied by both coverages. The adsorbate's atoms vibrate harmonically on a rigid slab, with imaginary modes and those under 50 cm⁻¹ raised to that, which understates the entropy of what is loosely bound. They leave out the layer's own vibrations and the entropy of its arrangements.", "°C": [200, 300, 400], "forward": {"rev-vdW-DF2_zero_point_change_to_the_top_eV": -0.04, "rev-vdW-DF2_prefactor_over_the_top_at_300_°C_per_s": "5.4e+11", "log10_rate_constant_per_s": {"rev-vdW-DF2": [5.0, 6.2, 7.0], "r²SCAN+rVV10": [3.8, 5.2, 6.2], "optB88-vdW": [4.1, 5.5, 6.4], "RPBE": [0.2, 2.2, 3.6], "range": [4.8, 4.0, 3.4], "range_without_RPBE": [1.2, 1.0, 0.8]}}, "backward": {"rev-vdW-DF2_zero_point_change_to_the_top_eV": -0.02, "rev-vdW-DF2_prefactor_over_the_top_at_300_°C_per_s": "1.6e+12", "log10_rate_constant_per_s": {"rev-vdW-DF2": [-4.8, -1.9, 0.2], "r²SCAN+rVV10": [-7.7, -4.2, -1.8], "optB88-vdW": [-4.8, -1.8, 0.3], "RPBE": [-5.4, -2.3, -0.2], "range": [2.9, 2.4, 2.1], "range_without_RPBE": [2.9, 2.4, 2.1]}}, "from_the_gas": {"about": "Of an ideal gas that is trapped at every collision, and then either leaves or takes this step, on 15 sites a nm². It assumes a free way to where the path begins, which may be a ready hole in the layer, so the real chance may be orders of magnitude lower.", "collisions_per_site_and_s_at_10_Pa": [6900.0, 6300.0, 5800.0], "log10_chance_per_collision_if_the_way_in_is_free": {"rev-vdW-DF2": [-6.0, -5.5, -5.2], "r²SCAN+rVV10": [-7.3, -6.6, -6.1], "optB88-vdW": [-5.5, -5.1, -4.8], "RPBE": [-17.9, -15.4, -13.6], "range": [12.4, 10.3, 8.8], "range_without_RPBE": [1.8, 1.5, 1.3]}}}, "in_rev-vdW-DF2": {"apart": {"SiHCl3*": "it lies clear of the slab", "Cl*": "Cl to 1 Si", "SiHCl2*": "Si to 1 Co and 2 Si"}, "along_the_path": {"before": {"eV_against_the_top_on_the_structures_mesh": -0.67, "parting_Cl1–Si2_Å": 2.05, "bonded": "it lies clear of the slab"}, "top": {"eV_against_the_top_on_the_structures_mesh": 0.0, "parting_Cl1–Si2_Å": 2.22, "bonded": "no bond to the slab"}, "after": {"eV_against_the_top_on_the_structures_mesh": -1.3, "parting_Cl1–Si2_Å": 3.66, "bonded": "Cl to 1 Co and 1 Si; Si to 1 Co and 2 Si"}}, "at_the_top": {"bonds_to_the_slab_Å": "none, and the nearest contact is 2.46 Å", "own_bonds_Å": {"Cl1–Si2": 2.22, "Si2–H3": 1.53, "Si2–Cl4": 2.13, "Si2–Cl5": 2.13}, "bader_charge_e": -0.44, "bader_charges_e": {"Cl1": -0.68, "Si2": 2.26, "H3": -0.57, "Cl4": -0.73, "Cl5": -0.72}, "work_function_eV": {"the_layer_alone": 4.18, "with_it": 4.81}, "wavenumbers_cm-1": "69i 27 41 65 83 110 168 171 227 311 393 442 698 831 1778", "to_the_nearest_spectators_Å": ["Cl4–H(l) 2.62"], "structure_Å": "Cl1 0.00 0.00 2.55; Si2 -0.66 -2.09 2.20; H3 -1.30 -3.32 1.55; Cl4 -1.95 -2.08 3.89; Cl5 1.12 -3.01 2.92; H(l) -3.54 -0.32 2.78"}}, "notes": ["Some of the clean face's values are from a cell of another width.", "In RPBE the reactant lies above the free molecule at this structure, so barriers and rates from that state mean little there."], "run_times": ["a search for a fragment's layers with the learned potential PET-MAD (274 atoms): 5,647 s on 16 vCPUs (AMD EPYC).", "anneals by molecular dynamics, and relaxations with a learned potential, and not DFT (170 atoms): 119 s on one shared H100.", "relaxations with a learned potential, and not DFT (170 atoms): 2 s on one shared H100.", "rev-vdW-DF2 relaxation of a slab in our DFT code, 5 runs (170 atoms): 358 to 687 s each on 16 vCPUs (AMD EPYC).", "rev-vdW-DF2 single point on a slab in our DFT code, with a search for lower electronic states, 4 runs (170 to 175 atoms): 105 to 1,628 s each on 16 vCPUs (AMD EPYC, Intel Xeon).", "a search for a fragment's poses with the learned potential PET-MAD (149 atoms): 707 s on 16 vCPUs (AMD EPYC).", "a search for a step's saddles with the learned potential PET-MAD, 2 runs (149 to 175 atoms): 1,639 to 5,150 s each on 16 vCPUs (AMD EPYC, Intel Xeon).", "a search for a fragment's poses among spectators with the learned potential PET-MAD (175 atoms): 476 s on 16 vCPUs (Intel Xeon).", "rev-vdW-DF2 search for a saddle and its ends in our DFT code, with the learned potential PET-MAD choosing the steps (175 atoms): 10,021 s on 16 vCPUs (Intel Xeon).", "r²SCAN+rVV10 single point on a slab in our DFT code, with a search for lower electronic states, 2 runs (170 to 175 atoms): 313 to 804 s each on 16 vCPUs (AMD EPYC, Intel Xeon).", "optB88-vdW single point on a slab in our DFT code, with a search for lower electronic states, 2 runs (170 to 175 atoms): 95 to 367 s each on 16 vCPUs (AMD EPYC, Intel Xeon).", "RPBE single point on a slab in our DFT code, with a search for lower electronic states, 2 runs (170 to 175 atoms): 94 to 109 s each on 16 vCPUs (AMD EPYC, Intel Xeon).", "rev-vdW-DF2 force constants of an adsorbate by finite differences in our DFT code (175 atoms): 1,172 s on 16 vCPUs (AMD EPYC)."]}